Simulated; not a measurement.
{"formula": "Pd6PtCu5", "space_group": "P2/m", "property": "orbital make-up of the electronic states", "method": {"name": "r²SCAN, with Löwdin's projections of the states", "program": "our DFT code", "known_error": "In our tests on 61 crystals, our DFT code and VASP agreed within 0.05 eV on a centre and 1 point on a share nine times in ten, but another choice of orbitals often changes a share by 10 to 60% of itself, and typically moves a centre by 0.1 eV, or by 0.3 for an early metal's d and 0.7 for a metal's p."}, "notes": ["Our DFT code projects the states on free atoms' orbitals, made orthogonal by Löwdin's method, and our own script averages over energy, so counts and shares are approximate.", "A shell's centre is the mean energy of the middle 80% of its filled states, over all its element's atoms, and its marks are the means around their 10% and 90% points. Its count includes its share of the bonds, so a formally empty shell has one too.", "Energies are from the Fermi level, and states are counted down to −12 eV. A shell may have gaps between its marks, so its centre is a mean and needn't be a level. Weight in a distant band can pull a mark far out, and the centre too.", "Densities of states are of both spins, and are converged to about 5%, except beside narrow peaks and in dips. Those at the Fermi level are averaged over about 0.1 eV, so beside a steep edge they take in its tail.", "The rest of the states lies in shells that aren't named, such as most elements' outer s, or in no orbital, as between the atoms. Most metals' empty p shells aren't projected on, so their neighbours' counts and shares take in part of that weight.", "These states are calculated without spin–orbit coupling, which would split Pt 5d."], "values": {"filled_shells": {"Pd 4d": {"electrons_per_atom": 9.4, "centre_eV": -2.68, "lower_mark_eV": -4.8, "upper_mark_eV": -0.6}, "Pt 5d": {"electrons_per_atom": 9.0, "centre_eV": -3.14, "lower_mark_eV": -5.2, "upper_mark_eV": -0.5}, "Cu 3d": {"electrons_per_atom": 9.8, "centre_eV": -2.17, "lower_mark_eV": -3.8, "upper_mark_eV": -0.9}}, "states_at_the_fermi_level_per_eV_per_atom": 0.66, "mean_states_per_eV_per_atom_in_ranges_from_the_fermi_level": {"−1.5 to 0 eV": 1.83, "−0.3 to 0 eV": 0.91, "0 to 0.3 eV": 0.53, "0 to 1.5 eV": 0.32}, "shares_at_the_fermi_level_percent": {"Pd 4d": 57, "Pt 5d": 16, "Cu 3d": 13, "the rest": 14}, "states_at_the_fermi_level_per_eV_per_atom_of_its_element": {"Pd 4d": 0.75, "Pt 5d": 1.25, "Cu 3d": 0.21}}, "structure": {"cell": {"a": 4.587, "b": 5.433, "c": 6.565, "beta": 92.4}, "sites": [["Pd", "2i", 0, 0.2543, 0], ["Pd", "4o", 0.3194, 0.2521, 0.6595], ["Pt", "1d", 0.5, 0, 0], ["Cu", "1e", 0.5, 0.5, 0], ["Cu", "2m", 0.177, 0, 0.3307], ["Cu", "2n", 0.1759, 0.5, 0.3303]], "relaxed_in": "r²SCAN", "starting_structure": "a calculated one from the Alexandria database"}, "ground_state": {"method": "r²SCAN", "program": "our DFT code", "energy_above_hull_meV_per_atom": 20, "magnetic_order": "none"}, "notes_on_the_results": {"notes": ["Within 1.5 eV of the Fermi level the density of states, per eV and atom and averaged over about 0.1 eV, is highest (2.34) at −1.15 eV. Within 1.5 eV of the Fermi level it is lowest (0.21) at +1.15 eV."]}, "run_times": {"this_property": ["Our DFT code, r²SCAN single point with density of states (12 atoms, 336 k-points, 1,680-point k-mesh for the density of states): 55 s on 16 vCPUs (AMD EPYC)."]}}